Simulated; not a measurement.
{"formula": "CuHg2BS4", "space_group": "I-4", "property": "point defect", "of": {"defect": "Be on B's site"}, "method": {"name": "r²SCAN supercell at one k-point, searched from several starting structures in PBEsol, corrected for its size, and set against HSE06's band edges", "program": "VASP 6.6.1, with our DFT code for the band edges and the permittivity, and pydefect 0.10.1 for the correction", "known_error": "Twenty-four acceptors' levels were 0.26 eV from measured ones on average, and mostly too deep; formation energies were 0.5 eV off for Schottky and Frenkel pairs, nearly all in halides, and a like calculation of neutral oxygen vacancies was 0.8 eV off."}, "notes": ["Charges from +1 to −1 were calculated, in a supercell of 48 atoms whose images lie 10.1 Å apart. There, at one mean-value k-point, away from Γ, VASP relaxed nine defect structures with PBEsol, and then, with r²SCAN, the best at each charge that the defect held. A relaxation stops, often at its first step in the second functional, once it is predicted to gain under 4 meV more in the first or 8 meV in the second, and that gain is counted. One that runs out of steps may have up to 50 meV left. The size correction (after Kumagai and Oba) uses a static permittivity of 17.2 to 19.8 by axis, from our DFT code's perturbation theory with r²SCAN. That functional gives this crystal a direct gap of only 0.44 eV, so the permittivity is a rough one, from a coarse k-mesh that avoids the points of high symmetry.", "The remaining notes are on the crystal's structure and ground state.", "r²SCAN puts Cu's and Ag's filled d levels too high, so such a compound's gap is typically 0.6 to 1.1 eV too narrow, and can close."], "caution": "Some of these results are doubtful; see the notes after them.", "structure": {"cell": {"a": 5.493, "c": 10.195}, "sites": [["Cu", "2a", 0, 0, 0], ["Hg", "2b", 0, 0, 0.5], ["Hg", "2c", 0, 0.5, 0.25], ["B", "2d", 0, 0.5, 0.75], ["S", "8g", 0.1786, 0.2794, 0.8638]], "relaxed_in": "r²SCAN", "starting_structure": "a calculated one from the Alexandria database"}, "values": {"host_band_gap_eV": 1.25, "stable_charges": [1, -1], "further_charges_may_be_stable": true, "transition_levels": [{"charges": "+1/-1", "above_valence_band_eV": 0.06, "below_conduction_band_eV": 1.2}], "formation_energy_with_fermi_level_at_valence_band_top_eV": {"+1": 1.0, "-1": 1.11}, "formation_energy_with_fermi_level_in_mid_gap_eV": 0.49, "growth_for_these_energies": {"favours_the_defect": "most", "chemical_potentials_from_elements_at_0_K_eV": {"Be": -2.08, "B": -0.71}, "in_equilibrium_with": ["the phases into which the crystal would decompose, in its place", "solid CuBS₂ from the Materials Project", "solid BeS from the Materials Project", "solid Cu₃BS₄ from Alexandria"]}}, "ground_state": {"method": "r²SCAN", "program": "our DFT code", "energy_above_hull_meV_per_atom": 34, "magnetic_order": "none"}, "notes_on_the_results": {"notes": ["Aligned by the mean electrostatic potential, HSE06's valence-band top lies 0.59 eV below r²SCAN's, and its conduction-band bottom 0.21 eV above r²SCAN's, whose gap is 0.45 eV with the supercell's settings. These values leave out spin–orbit coupling, which hardly changes the ground state's gap. Unless it is said below, a deep level stays put while those edges move, so its depth changes by that edge's shift.", "The level (+1/−1) takes more than one electron at once, but there the charge 0 lies 0.03 eV higher by a hydrogen-like estimate, so near that a negative U isn't shown.", "At a charge of −1, it has 4 S at 2.09 Å, where B had 4 S at 1.94 Å. At a charge of +1, it has 4 S at 2.01 to 2.10 Å, where B had 4 S at 1.94 Å, and lies 0.3 Å off the site, and two S have formed a bond of 2.20 Å.", "These energies put the crystal 34 meV per atom above its competing phases of other formulas, so it is taken as level with them, which narrows the chemical potentials' range or fixes them.", "With the Fermi level less than 0.14 eV below the conduction-band bottom its energy is below zero, so it would form until it had pushed the Fermi level back.", "The level (+1/−1) lies inside r²SCAN's own valence band, and would leave the gap if it moved with that edge to HSE06's. The level (+1/−1) lies so near the valence-band top that the charge +1 may not be stable. This Be has no valence electron left to give once the defect's charge is −1, so at +1 the further holes are on the host's atoms. Only the nearest neighbours are listed, so longer bonds may be left out."]}, "run_times": {"this_property": ["Our DFT code, HSE06 single point with band energies (8 atoms, 5×5×5 k-mesh, bands at 2 k-points): 1.9 min on 16 vCPUs (Intel Xeon).", "Our DFT code, r²SCAN single point with band energies (8 atoms, 128 k-points, bands at 4 k-points): 4 s on 4 vCPUs (AMD EPYC 9R45).", "Our DFT code, r²SCAN DFPT permittivity and Born charges with their ground state (8 atoms, 4×4×4 k-mesh): 3.5 min on 4 vCPUs (AMD EPYC 9R14).", "Our DFT code, r²SCAN DFPT Γ-point phonons with their ground state (8 atoms, 4×4×4 k-mesh): 15 min on 4 vCPUs (AMD EPYC 9R45).", "pydefect, finite-size charge corrections, 8 runs: 2 s each on 4 vCPUs (Intel Xeon), summing to 16 s.", "Its runs, timed or not, include those on the perfect crystal, and any on an element, but not those behind its hull of competing phases."]}}